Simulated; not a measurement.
{"formula": "SrReCl6", "space_group": "R-3", "property": "refractive index and optical absorption", "method": {"name": "r²SCAN+rVV10 by independent particles, moved to HSE06's gap, without excitons, local fields, phonons or spin–orbit coupling", "program": "dft", "known_error": "We have no test on magnets, and in our tests on 54 other crystals with direct gaps over 1.2 eV, it missed the refractive index measured below the gap by 3% on average."}, "notes": ["In a magnet one shift for all transitions is crude, and those within an ion's own shell, which colour many such crystals, are missing. If p, d or f levels of Re form a band edge, spin–orbit coupling mixes them, which can brighten a weak or forbidden transition, though not one that parity forbids, and can shrink the spread between polarisations.", "Spin–orbit coupling, which is left out, may change the gap and this spectrum.", "The onsets share the error of HSE06's gap. In our one test on a magnet of a 4d or 5d metal HSE06's gap was about 2 eV wider than the measured one, and in 44 magnetic insulators of 3d metals it missed by 0.7 eV on average.", "The remaining notes are on the crystal's structure and ground state.", "Without a U, the gap in r²SCAN+rVV10 of a compound with moments on an open d shell can be several times too narrow.", "With spin–orbit coupling a gap in r²SCAN+rVV10 is usually too narrow, so it needn't be nearer the real one than the gap without.", "The magnetic orders were compared without spin–orbit coupling, which is strong on Re, and can change which is lowest.", "r²SCAN+rVV10 can choose the wrong magnetic order, or give one to a crystal that really has none."], "caution": "Some of these results are doubtful; see the notes after them.", "values": {"refractive_index_at_long_wavelengths": 1.92, "electronic_permittivity": 3.69, "refractive_index_at_589_nm": 1.99, "refractive_index_at_589_nm_by_polarisation": {"across c": 1.98, "along c": 1.99}, "birefringence_at_long_wavelengths": 0.006, "birefringence_at_589_nm": 0.013, "abbe_number": 17, "onset_of_direct_absorption_at_1_per_μm_eV": 3.02, "onset_above_band_gap_eV": 0.13, "onset_of_direct_absorption_at_10_per_μm_eV": 3.23, "direct_absorption_at_589_nm_per_μm": 0, "efficiency_of_an_ideal_solar_cell_0.5_μm_thick_by_direct_absorption_percent": 3.2}, "structure": {"cell": {"a": 6.38, "c": 17.845}, "sites": [["Sr", "3a", 0, 0, 0], ["Re", "3b", 0, 0, 0.5], ["Cl", "18f", 0.0117, 0.3859, 0.0909]], "relaxed_in": "r²SCAN+rVV10", "starting_structure": "a calculated one from the Alexandria database"}, "ground_state": {"method": "r²SCAN+rVV10", "program": "dft", "energy_above_hull_meV_per_atom": 22, "magnetic_order": "antiferromagnetic"}, "notes_on_the_results": {"notes": ["Every transition is moved up by 1.08 eV, which makes the least direct gap 2.95 eV, as in HSE06. The band gap in HSE06 is 2.89 eV, and without phonons nothing is absorbed between the two.", "The transition across r²SCAN+rVV10's least direct gap is forbidden or nearly so: its Kane energy 2|p|²/m is under 0.01 eV. The first transition at that point whose mean Kane energy is 1 eV or more lies 1.59 eV higher.", "Some polarisation reaches 1 per μm at 2.99 eV, and at 3.12 eV all of them do, a spread of 0.13 eV. By axis, it is first reached at 3.06 eV across c and 3.00 eV along c.", "Up to 10 eV, the mean ε₂, smoothed by 0.1 eV, has 5 peaks, of which the lowest in energy and the most prominent are 1.0 at 3.3 eV, 3.3 at 4.7 eV, 3.0 at 6.7 eV and 5.5 at 8.5 eV.", "Sunlight (AM1.5G) offers 2.5 mA/cm² above the band gap of 2.89 eV, of which a film 500 nm thick on a mirror, with no reflection at its front, absorbs 1.3 by direct transitions. With only the radiative loss of a perfect absorber with that gap, a film's efficiency would be 3.2%.", "The order of its spins splits polarisations that the given structure makes alike, so the spread of the onsets is unsure, and the birefringence may owe something to that order."]}, "run_times": {"this_property": ["HSE06 single point with band energies (16 atoms, 18 k-points, bands at 9 k-points, spin-polarised): 50 s on 16 vCPUs (Intel Xeon).", "r²SCAN+rVV10 single point with independent-particle optics (16 atoms, 108 k-points, 163 bands, k·p interpolation between the k-points, spin-polarised): 66 s on 16 vCPUs (Intel Xeon).", "r²SCAN+rVV10 single point with independent-particle optics (16 atoms, 108 k-points, 1 k-point for the optics, 49 empty bands, spin-polarised): 44 s on 16 vCPUs (Intel Xeon).", "Together these used 43 vCPU-minutes."]}}